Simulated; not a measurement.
{"formula": "Sr2CaGeO", "space_group": "P4/mmm", "property": "band gap", "method": {"name": "HSE06, without phonons or spin–orbit coupling", "program": "dft", "known_error": "In our tests HSE06 closed several narrow gaps, of up to 0.3 eV, and an optical one of 0.75 eV. A zero can also be false where the real crystal has a lower symmetry."}, "notes": ["The calculation keeps the crystal's symmetry, so it could miss a gap that needs orbitals or charges to order, or atoms to pair."], "caution": "The crystal's structure or ground state is in some doubt; see the notes after the results.", "structure": {"cell": {"a": 5.016, "c": 4.789}, "sites": [["Sr", "2e", 0, 0.5, 0.5], ["Ca", "1a", 0, 0, 0], ["Ge", "1c", 0.5, 0.5, 0], ["O", "1b", 0, 0, 0.5]], "relaxed_in": "r²SCAN", "starting_structure": "a calculated one from the Alexandria database"}, "values": {"band_gap_eV": 0.0}, "ground_state": {"method": "r²SCAN", "program": "dft", "energy_above_hull_meV_per_atom": 65, "band_gap_eV": 0.0, "magnetic_order": "none"}, "notes_on_the_results": {"notes": ["The bands touch, cross or nearly do, so any gap is under 0.05 eV.", "The band edges aren't followed once the gap has closed, so how far the bands overlap or have crossed is unknown.", "The remaining notes are on the crystal's structure and ground state.", "The ground state's bands, in r²SCAN, touch or overlap only slightly, and that functional can close a real gap."]}, "run_times": {"this_property": ["HSE06 single point with band energies (5 atoms, 128 k-points, bands at 2 k-points): 11 s on 16 vCPUs (AMD EPYC)."]}}